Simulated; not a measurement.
{"property": "capture of carriers at a defect's level", "host": "Hf₀.₅Zr₀.₅O₂ in hafnia's polar orthorhombic form, with Hf and Zr in alternate (001) planes", "formula": "HfZrO4", "space_group": "Pc", "defect": "Al on a site of Zr next to Sc on a site of Hf", "symbol": "Al_Zr–Sc_Hf", "level": "(-1/-2)", "series": ["Capture at the levels of Al_Zr–Sc_Hf in Hf₀.₅Zr₀.₅O₂ in hafnia's polar orthorhombic form, with Hf and Zr in alternate (001) planes", "Capture at the (-1/-2) level of Al_Zr in Hf₀.₅Zr₀.₅O₂ in hafnia's polar orthorhombic form, with Hf and Zr in alternate (001) planes, alone and with a neighbouring defect", "Capture at the (-1/-2) level of Sc_Hf in Hf₀.₅Zr₀.₅O₂ in hafnia's polar orthorhombic form, with Hf and Zr in alternate (001) planes, alone and with a neighbouring defect"], "method": "Every value is calculated by DFT, and not measured, in our plane-wave PAW DFT code. Each is under its method's name: the screened hybrid HSE06; DD-r²SCAN, which is r²SCAN with a share of 1/ε∞ = 0.205 of unscreened exact exchange; the middle-range hybrid HISS; or plain r²SCAN, whose gap is too narrow. The cell has 144 sites, on r²SCAN's lattice, with one mean-value k-point and smooth cutoffs centred on 510 eV (HSE06 and HISS) and 540 eV (DD-r²SCAN and r²SCAN). Each charge's start came from a search of many sites, shapes and spins in r²SCAN and HSE06, on an earlier build. HSE06 relaxed those starts. To find two states that a downhill path joins, one charge's structure is then given the other charge and relaxed. Each method relaxed both states at those spins, and followed each along the line through the minima, with closed shells kept unpolarised. Lower electronic states were searched for at both minima's structures, and not at the other points. The points take a looser SCF tolerance than the default, which moved a test's energy by under 0.2 meV. Where the carrier leaves its orbital on the defect, the difference of the two curves is extended as a straight line. Levels have Kumagai and Oba's correction (Phys. Rev. B 89, 195205), and count from that method's own band edges. The ions beyond the cell are added, as a second vibration that a point charge displaces, to the relaxation energies, Huang–Rhys factors, light, barriers and cross-sections. Cross-sections follow Alkauskas, Yan and Van de Walle (Phys. Rev. B 90, 075202), on each method's anharmonic curves. All take HSE06's electron–phonon coupling with the bands within 26 meV of the edge, uncorrected for the cell's charge, and a point charge's Sommerfeld factor at HSE06's harmonic mean mass. That analysis is by our own code. There is no spin–orbit coupling, dispersion term, vibrational entropy or narrowing of the gap by vibrations.", "lab_check": {"result": "This kind missed most of the marks that were set before it was compared with measurements. Only its levels passed. The figures are HSE06's, mostly for Si, Ge and GaN, and no gate oxide or silicon nitride was checked.", "levels": "Passed in HSE06 and DD-r²SCAN, and missed in the other two. 55 of 57 were found, and missed by 0.13 eV on average (10% of the gap), and by up to 0.67. DD-r²SCAN's missed by 0.13, HISS's by 0.18 and r²SCAN's by 0.28. Differences within a host missed by 0.14 eV, which is 90% of their mean size, though those over 0.2 eV had the right sign in 93% of pairs. The only three in oxides (Ga₂O₃ and ZnO) were all about 0.4 eV too shallow (34 to 71% of their depth). HSE06's gaps of GaN and AlN are 8% too narrow, and the other hybrids' 5 to 16% too wide. Oxides' gaps may be further off.", "relaxation_energies": "Missed. 20 were too large by 0.17 eV on average (53% of the measured mean), as an offset and not a factor, and the other hybrids' were larger still. In GaN about 0.07 eV of that comes from how the measured ones are defined. Changes within a host were good to 28%, and those over 0.1 eV had the right sign in 96% of pairs. Ten phonon energies were 37% too low, largely as they leave out the ions beyond the cell.", "light": "Missed. All 16 energies were too low, by 0.45 eV on average (17%; DD-r²SCAN's missed by 12% and HISS's by 11%) and by up to 1.3 in ZnO, though changes over 0.2 eV within a host all had the right sign. Ten widths in GaN were within 11% on average, but their order was unreliable.", "cross_sections": "Missed badly. 30 of 44 got a value. The 16 that release under three times their relaxation energy were off by a median factor of 10, and by up to 10⁵. The other 14 were off by a median factor of about 6,000, and by up to 10¹⁰ or more, nearly all too low, as were all 7 at attractive centres.", "barriers": "Missed. The cross-sections' own had a value for only 11, which missed by 0.02 eV on average, or as much as their size. Of the 16 classical barriers on the curves, 8 were under 0.1 eV, and the rest were 0.12 to 2.3 eV. So a high barrier or a small cross-section here doesn't show that the real capture is slow."}, "known_error": "A random sample, of 69 levels of 25 defects, was repeated in HSE06 in a cell about twice as large, at one k-point. In gaps over 2 eV the levels moved by 0.3% of the gap on average, the relaxation energies by 1.5% of their mean and the barriers by 5% of theirs. In narrower gaps those were 1.3%, 7% and 27%, the last mostly in a few cases. Cross-sections typically moved under twofold, but at worst by over 10⁵ (in Ge). By the later, fuller set of those repeats, about one in nine distances between the minima, and one in seven Huang–Rhys factors, moved by 10% or more. Searching 26 crossings in all coordinates changed their barriers by about 20% of their mean, and lowered 5 by over 0.1 eV. In a small cell, VASP's HSE06 repeated 172 sums of the two relaxation energies to 0.3% of their mean in the wider gaps, and to 0.5% in the narrower. In one more it ended in another electronic state, and was 55% higher. A barrier that rests on an extended curve is rough. Searching 61 defects again, with three times the random moves, found a lower state at 7 of their 183 stable charges (4%).", "definitions": "Q is the mass-weighted distance along the straight line from the higher charge's minimum (x = 0) to the lower's (x = 1). A charge's relaxation energy is its energy at the other's structure above its own minimum. Its phonon energy is from the cell's curvature along Q about that minimum, and its Huang–Rhys factor counts the phonons in its relaxation. A barrier on the curves is the least classical energy at which the two states meet, with the carrier at its band's edge. Tunnelling or a crossing off the line can make a real activation energy far lower, and a repulsive centre's field adds to it. Marcus's is (released − λ)²/4λ, for the mean relaxation energy λ, where the two are within twofold. A capture is inverted if it releases more than the final charge's relaxation energy. Light's energies are vertical ones, between the level and that band's edge. They're given where they lie in the gap and both charges keep the carrier on the defect, and don't show that it glows. A width is at half height, for a Gaussian. It takes one vibration along the line for all those in the cell, and so is narrower than they would give wherever soft and stiff ones both take part. A cross-section is for direct capture by many phonons alone, into one final structure, and is the coefficient over √(3kT/m), with the density-of-states mass. It leaves out capture through excited or hydrogen-like states, other vibrations, Auger capture and light, so a real one can be far larger. The carrier is taken to be in its band, though many oxides trap holes by themselves. A host's atom between the sites, with an empty site beside it, has sometimes just swung aside by about 1 Å, with its bonds whole. A small v is a vacancy.", "notes_with_values_in_HSE06_unless_they_name_another_method": ["In this host HSE06 traps a hole with no defect, about 0.35 eV from its band's edge. So a defect binds one only by as much as its level is deeper than that.", "Some of these results are doubtful; see the notes after them."], "band_gap_eV": {"HSE06": 5.62, "DD-r²SCAN": 6.33, "HISS": 6.49, "r²SCAN": 4.47}, "level_above_valence_band_eV": {"HSE06": 1.32, "DD-r²SCAN": 1.76, "HISS": 1.92, "r²SCAN": 0.61}, "distance_between_the_minima_u½Å": {"HSE06": 2.84, "DD-r²SCAN": 2.87, "HISS": 2.91, "r²SCAN": 2.55}, "longest_move_of_an_atom_Å": {"HSE06": 0.2, "DD-r²SCAN": 0.21, "HISS": 0.22, "r²SCAN": 0.18}, "part_of_each_relaxation_energy_from_ions_beyond_the_cell_eV": 0.29, "states": [{"charge": -1, "net_spin_μB": 1, "structure_in_HSE06": "One Al lies 0.36 Å from a 7-fold site of Zr, with 6 O at 1.91 to 2.00 Å. One Sc lies on a 7-fold site of Hf, with 7 O at 2.03 to 2.41 Å. Those two atoms are 3.98 Å apart.", "relaxation_is_a_rough_one_from_an_extended_curve_in": "HSE06 and r²SCAN", "relaxation_energy_eV": {"HSE06": 1.37, "DD-r²SCAN": 1.45, "HISS": 1.63, "r²SCAN": 1.07}, "phonon_energy_meV": {"HSE06": 34, "DD-r²SCAN": 35, "HISS": 36, "r²SCAN": 32}, "Huang_Rhys_factor": {"HSE06": 36.0, "DD-r²SCAN": 37.0, "HISS": 41.0, "r²SCAN": 28.0}}, {"charge": -2, "net_spin_μB": 0, "structure_in_HSE06": "One Al lies on a 7-fold site of Zr, with 6 O at 1.88 to 2.12 Å. One Sc lies on a 7-fold site of Hf, with 7 O at 2.04 to 2.49 Å. Those two atoms are 3.62 Å apart.", "relaxation_energy_eV": {"HSE06": 1.54, "DD-r²SCAN": 1.59, "HISS": 1.67, "r²SCAN": 1.35}, "phonon_energy_meV": {"HSE06": 39, "DD-r²SCAN": 40, "HISS": 40, "r²SCAN": 40}, "Huang_Rhys_factor": {"HSE06": 35.0, "DD-r²SCAN": 36.0, "HISS": 38.0, "r²SCAN": 30.0}}], "electron_capture": {"reaction": "Al_Zr–Sc_Hf(-1) + e⁻ → Al_Zr–Sc_Hf(-2)", "centre": "repulsive", "energy_released_eV": {"HSE06": 4.3, "DD-r²SCAN": 4.57, "HISS": 4.58, "r²SCAN": 3.86}, "Marcus's_barrier_eV": {"HSE06": 1.38, "DD-r²SCAN": 1.53, "HISS": 1.29, "r²SCAN": 1.44}, "emitted_light_eV": {"HSE06": 2.75, "DD-r²SCAN": 2.98, "HISS": 2.91, "r²SCAN": 2.51}, "its_width_at_0_K_eV": {"HSE06": 0.6, "DD-r²SCAN": 0.61, "HISS": 0.62, "r²SCAN": 0.59}, "absorbed_light_that_frees_the_carrier_eV": {"DD-r²SCAN": 6.02, "HISS": 6.21}, "direct_multiphonon_cross_section_at_300_K_cm²": {"HSE06": "under 1e-24", "DD-r²SCAN": "under 1e-24", "HISS": "under 1e-24", "r²SCAN": "under 1e-24"}, "in_HSE06": {"coupling_eV_per_u½Å": 0.01, "coupling_taken_at": "Al_Zr–Sc_Hf(-1)", "Sommerfeld_factor_at_300_K": 0.015}}, "hole_capture": {"reaction": "Al_Zr–Sc_Hf(-2) + h⁺ → Al_Zr–Sc_Hf(-1)", "centre": "attractive", "energy_released_eV": {"HSE06": 1.32, "DD-r²SCAN": 1.76, "HISS": 1.92, "r²SCAN": 0.61}, "barrier_rests_on_an_extended_curve_in": "HSE06, DD-r²SCAN, HISS and r²SCAN", "barrier_on_the_curves_eV": {"HSE06": 0.0, "DD-r²SCAN": 0.02, "HISS": 0.01, "r²SCAN": 0.06}, "Marcus's_barrier_eV": {"HSE06": 0.0, "DD-r²SCAN": 0.01, "HISS": 0.01, "r²SCAN": 0.07}, "emitted_light_eV": {"DD-r²SCAN": 0.31, "HISS": 0.28}, "absorbed_light_that_frees_the_carrier_eV": {"HSE06": 2.86, "DD-r²SCAN": 3.35, "HISS": 3.59, "r²SCAN": 1.96}, "doubts_on_the_cross_section": "A value over 1.7e-14 cm² passes what s-wave scattering allows at 300 K, so it only shows that the capture is very fast.", "direct_multiphonon_cross_section_at_300_K_cm²": {"HSE06": 4.9e-13, "DD-r²SCAN": 3.1e-13, "HISS": 3.5e-13, "r²SCAN": 5.9e-14}, "its_range_among_the_hybrids_in_decades": 0.2, "in_HSE06": {"coupling_eV_per_u½Å": 0.034, "coupling_taken_at": "Al_Zr–Sc_Hf(-1)", "Sommerfeld_factor_at_300_K": 18.0, "coefficient_at_300_K_cm³_per_s": 3.6e-06, "cross_section_cm²": {"150 K": 1.1e-12, "450 K": 2.8e-13}, "its_activation_energy_near_300_K_eV": -0.03}}, "agreement_between_methods": {"the_level_lies": {"in the gap's lower half": "HSE06, DD-r²SCAN, HISS and r²SCAN"}, "the_lower_barrier_on_the_curves_is": {"the hole's": "HSE06, DD-r²SCAN, HISS and r²SCAN"}, "the_electron's_capture_is": {"inverted": "HSE06, DD-r²SCAN, HISS and r²SCAN"}, "the_hole's_capture_is": {"not inverted": "HSE06 and r²SCAN", "inverted": "DD-r²SCAN and HISS"}, "range_of_λ_among_the_hybrids_as_percent_of_its_mean": 13}, "atoms_in_HSE06": {"orbital_that_takes_the_carrier": "By Löwdin's projections at x = 0.5 and one k-point, which can make like atoms differ, it has 71% on O2 (mostly p), 7% on O5 (mostly p) and 7% on O13 (mostly p), and 2% on the half of the atoms that is furthest from the defect.", "bonds_and_near_distances_that_change_most_Å_from_-1_to_-2": ["Zr1–O2 2.408 → 2.111", "O2–Sc1 2.410 → 2.166", "O12–Sc1 2.293 → 2.486", "O3–Al1 1.946 → 2.117", "O9–Sc1 2.139 → 2.263", "Zr1–O14 2.070 → 2.188"], "columns": "atom | place at x = 0, in Å from the defect's middle | move to x = 1, in Å | moments at x = 0 and 1, in μB | Bader charges likewise", "nearest_atoms": ["Al1 | -0.29 1.36 1.42 | 0.08 -0.17 -0.07 | 0.01 0.00 | 2.59 2.58", "Sc1 | 0.29 -1.36 -1.42 | 0.03 0.10 0.17 | 0.00 0.00 | 2.19 2.19", "O1 | -0.61 0.32 2.99 | -0.01 -0.02 -0.01 | 0.01 0.00 | -1.47 -1.48", "O2 | 0.75 -0.02 0.53 | 0.06 -0.16 0.03 | 0.80 0.00 | -0.92 -1.49", "O3 | -1.34 2.63 2.45 | 0.02 -0.01 -0.01 | 0.00 0.00 | -1.46 -1.43", "O4 | 1.20 2.28 2.29 | 0.03 -0.04 0.00 | 0.00 0.00 | -1.47 -1.47", "O6 | -0.96 2.59 -0.01 | 0.03 -0.04 -0.02 | 0.00 0.00 | -1.47 -1.47", "O7 | -0.63 0.28 -2.17 | 0.00 0.01 0.01 | 0.00 0.00 | -1.37 -1.38", "O8 | -1.07 -2.35 -0.10 | -0.03 -0.02 0.00 | 0.01 0.00 | -1.39 -1.39", "O9 | 1.36 -2.76 -2.64 | 0.00 0.02 0.02 | 0.00 0.00 | -1.39 -1.40", "O10 | 2.02 -0.32 -2.14 | 0.03 0.00 0.02 | 0.01 0.00 | -1.37 -1.38", "O12 | -1.33 -2.41 -2.66 | -0.03 -0.02 -0.01 | 0.00 0.00 | -1.38 -1.37", "Zr1 | 2.62 -1.37 1.22 | -0.11 0.10 -0.04 | 0.00 0.00 | 2.72 2.72", "O13 | 3.36 0.32 0.41 | 0.13 0.02 0.00 | 0.06 0.00 | -1.35 -1.37", "O14 | 3.96 -2.38 2.44 | -0.01 0.02 -0.02 | 0.00 0.00 | -1.38 -1.40"]}, "curves_in_HSE06": {"columns": "x | Q in u½Å | the cell's energy in eV above its own minimum, of Al_Zr–Sc_Hf(-1) | of Al_Zr–Sc_Hf(-2). Brackets mark a point that the curve leaves out, as one charge's electrons are changing their state there or before it, and a dash one that wasn't obtained.", "points": ["-1.51 | -4.28 | 2.617 | 6.912", "-1.12 | -3.18 | 1.410 | 5.038", "-0.74 | -2.10 | 0.604 | 3.487", "-0.36 | -1.01 | 0.140 | 2.210", "0.00 | 0.00 | 0.000 | 1.256", "0.25 | 0.71 | 0.069 | 0.734", "0.50 | 1.42 | 0.274 | 0.340", "0.75 | 2.13 | 0.610 | 0.089", "1.00 | 2.84 | (1.031) | 0.000", "1.32 | 3.74 | (1.306) | 0.162", "1.60 | 4.55 | – | 0.626", "1.88 | 5.33 | – | 1.429", "2.15 | 6.10 | – | 2.634"]}, "host_crystal": {"primitive_cell_Å": ["0.0000 5.0511 0.0000", "-0.0077 0.0000 5.0781", "5.2654 0.0000 -0.0080"], "supercell_matrix": [[-2, 1, -1], [1, -2, -1], [-1, -2, 1]], "nearest_image_Å": 12.5, "means_over_directions_in_r²SCAN": {"optical_permittivity": 4.88, "static_permittivity": 23.6, "mean_longitudinal_optical_phonon_meV": 83}, "masses_of_one_band_and_valley_in_HSE06": {"electron": {"density_of_states": 1.8, "harmonic_mean": 1.8}, "hole": {"density_of_states": 2.5, "harmonic_mean": 1.7}}}, "notes_on_the_results": {"notes_with_values_in_HSE06_unless_they_name_another_method": ["Al_Zr–Sc_Hf(-1) is never the lowest charge (a negative U), by at least 0.21 eV: 0 and -2 are equal at 1.51 eV from the valence band's edge.", "In the search for starts this pair at -2 lay above its separated parts at every Fermi level, so there it isn't bound, and would last only while they can't move."]}, "run_times": ["HSE06 relaxation and search for lower electronic states in our DFT code, 3 runs (144 atoms): 31 to 36 s each on one H100.", "HSE06 in our DFT code: both charges' relaxations, the points of both curves, and the searches for lower electronic states (144 atoms): 207 s on one H100.", "HSE06 relaxation of the perfect supercell, and band edges in the primitive cell, in our DFT code (144 atoms): 24 s on one H200.", "HSE06 electron–phonon couplings with the band edges in our DFT code (144 atoms): 143 s on one H100.", "DD-r²SCAN in our DFT code: both charges' relaxations, the points of both curves, and the searches for lower electronic states (144 atoms): 263 s on one H100.", "DD-r²SCAN relaxation of the perfect supercell, and band edges in the primitive cell, in our DFT code (144 atoms): 24 s on one H200.", "HISS in our DFT code: both charges' relaxations, the points of both curves, and the searches for lower electronic states (144 atoms): 288 s on one H100.", "HISS relaxation of the perfect supercell, and band edges in the primitive cell, in our DFT code (144 atoms): 34 s on one H200.", "r²SCAN in our DFT code: both charges' relaxations, the points of both curves, and the searches for lower electronic states (144 atoms): 1,018 s on 32 vCPUs (Intel Xeon 6975P-C).", "r²SCAN relaxation of the perfect supercell, and band edges in the primitive cell, in our DFT code (144 atoms): 17 s on 32 vCPUs (AMD EPYC)."]}